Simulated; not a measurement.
{"formula": "TlMn2Se4", "space_group": "P2/m", "property": "relaxed structure and formation energy", "method": {"name": "r²SCAN+rVV10", "program": "our DFT code", "known_error": "On compounds with a large volume per atom in our tests, it missed measured formation enthalpies by 0.06 eV per atom and volumes by 1.7% on average. Its competing phases and elements may have used any of our builds. Put on one zero, their energies agreed within 0.13 meV per atom in nine of ten, but about one magnetic run in fifty ended in another state."}, "notes": ["A learned potential took the relaxation's first steps, and DFT finished it. No distortion of lower symmetry was looked for, except any that an order of spins or orbitals brings, so the crystal may be unstable against one.", "The values with spin–orbit coupling rest on a further run, with no atom moved and the spins started along c. All the others leave it out. In our tests on six compounds, our DFT code and VASP differed by 0.01 eV per atom on average in the coupling's effect on the formation energy.", "The hull is built from a list of measured and predicted phases of these elements, in the same method. Most of those were relaxed by a learned potential and then loosely by DFT, which in a few left the potential's cell as it was.", "In our tests the cohesive energies of 22 transition metals missed by 0.4 eV per atom on average, and a compound carries its elements' errors in proportion.", "Without spin–orbit coupling, which lowers free atoms of Tl, Pb, Bi and Po, the cohesive energy is too high.", "The states at the Fermi level are averaged over about 0.1 eV.", "A label such as Mn1 counts that element's sites, in the structure's order.", "The formation energy is relative to hcp Tl, antiferromagnetic δ-Mn (lower in r²SCAN+rVV10 than its usual form) and trigonal Se.", "Our list of phases has no other structure of this formula, so none was compared.", "Without a U, r²SCAN+rVV10 can turn an insulating sulfide or selenide with moments into a metal, as r²SCAN did GaV₄S₈ in our tests, though most such metals had no gap in HSE06 either.", "r²SCAN+rVV10 can give a metal moments that are too large, or that the real one lacks, and can choose the wrong order."], "structure": {"cell": {"a": 6.271, "b": 3.653, "c": 7.691, "beta": 90.49}, "sites": [["Tl", "1a", 0, 0, 0], ["Mn", "1c", 0, 0, 0.5], ["Mn", "1h", 0.5, 0.5, 0.5], ["Se", "2m", 0.3325, 0, 0.3182], ["Se", "2n", 0.1691, 0.5, 0.6855]], "relaxed_in": "r²SCAN+rVV10", "before_relaxation": {"source": "a calculated one from the Alexandria database", "space_group": "P2/m", "cell": {"a": 6.25, "b": 3.633, "c": 7.939, "beta": 90.94}, "sites": [["Tl", "1a", 0, 0, 0], ["Mn", "1c", 0, 0, 0.5], ["Mn", "1h", 0.5, 0.5, 0.5], ["Se", "2m", 0.3294, 0, 0.3241], ["Se", "2n", 0.1687, 0.5, 0.6788]]}}, "values": {"formation_energy_eV_per_atom": -0.649, "energy_above_hull_meV_per_atom": 29, "cohesive_energy_eV_per_atom": 3.52, "band_gap_eV": 0.0, "states_at_fermi_level_per_eV_per_atom": 0.39, "unenhanced_sommerfeld_coefficient_mJ_per_K2_per_mol_of_atoms": 0.93, "density_g_per_cm3": 5.94, "volume_Å3_per_atom": 25.17, "magnetic_order": "ferromagnetic", "kind_of_order_is_decided_in_this_method": true, "net_moment_μB_per_formula_unit": 7.0, "formation_energy_with_spin_orbit_eV_per_atom": -0.631, "band_gap_with_spin_orbit_eV": 0.0, "states_at_fermi_level_with_spin_orbit_per_eV_per_atom": 0.39, "dimensions_of_bonding": 3, "is_polar": false, "nearest_neighbours_Å": {"Mn–Se": 2.52, "Tl–Se": 3.2}, "neighbours": {"Tl": "6 Se (2 at 3.20 and 4 at 3.22 Å) and 2 Tl at 3.65 Å", "Mn1": "6 Se (2 at 2.52 and 4 at 2.54 Å) [MnSe₆ octahedron]", "Mn2": "6 Se (4 at 2.52 and 2 at 2.53 Å) [MnSe₆ octahedron]", "Se1": "3 Mn at 2.52 Å and 1 Tl at 3.20 Å", "Se2": "3 Mn (1 at 2.53 and 2 at 2.54 Å) and 2 Tl at 3.22 Å"}, "shortest_distances_of_other_pairs_Å": {"Mn–Mn": 3.63, "Tl–Mn": 3.85}, "lowest_mixture_of_other_formulas": [{"formula": "TlMnSe2", "space_group": "R-3m", "share_of_atoms": 0.571, "formation_energy_eV_per_atom": -0.674, "structure_is_from": "OQMD"}, {"formula": "MnSe2", "space_group": "P-3m1", "share_of_atoms": 0.429, "formation_energy_eV_per_atom": -0.685, "structure_is_by_analogy": true}], "energy_above_that_mixture_meV_per_atom": 29}, "notes_on_the_results": {"notes": ["Through its 6 Se, Tl shares faces with 2 Mn, edges with 2 Tl, and corners with 12 Mn. Through its 6 Se, Mn1 shares faces with 2 Tl, edges with 6 Mn, and corners with 4 Tl. Through its 6 Se, Mn2 shares edges with 6 Mn, and corners with 8 Tl.", "The MnSe₂ in the mixture lies 50 meV per atom below a measured form, which is in space group Pa-3 (COD 1010097).", "The relaxed crystal is itself among the listed phases, one from Alexandria."]}, "run_times": {"relaxation_and_ground_state": ["The learned potential PET-OMat, first guess at the structure, which DFT may not use (7 atoms): 8 s on 4 vCPUs (Intel Xeon).", "Our DFT code, r²SCAN+rVV10 single point, 6 runs (spin-polarised): from 4 s (7 atoms, 60 k-points) to 19 s (28 atoms, 56 k-points, light settings) on 16 vCPUs, summing to 87 s.", "Our DFT code, r²SCAN+rVV10 single point, 12 runs (spin-polarised, light settings): from 14 s to 42 s (both of those: 14 atoms, 96 k-points) on 4 vCPUs, summing to 5.2 min.", "Our DFT code, r²SCAN+rVV10 relaxation, 2 runs (7 atoms, spin-polarised): 34 s (216 k-points, 6 steps) and 65 s (200 k-points, 7 steps) on 4 vCPUs.", "Our DFT code, r²SCAN+rVV10 relaxation, 2 runs (spin-polarised): 5 s (14 atoms, 256 k-points, 4 steps) and 5 s (7 atoms, 500 k-points, 5 steps) on one H100 GPU.", "Our DFT code, r²SCAN+rVV10 relaxation, 4 runs (spin-polarised): from 26 s (7 atoms, 512 k-points, 5 steps) to 78 s (28 atoms, 128 k-points, 4 steps) on 16 vCPUs (AMD EPYC), summing to 2.9 min.", "Our DFT code, r²SCAN+rVV10 single point with band energies (7 atoms, 512 k-points, bands at 356 k-points, spin-polarised): 24 s on 16 vCPUs (AMD EPYC).", "Our DFT code, r²SCAN+rVV10 single point with band energies, 2 runs (7 atoms, 512 k-points, spin-polarised): 29 s (bands at 36 k-points) and 64 s (bands at 15 k-points) on 4 vCPUs.", "Our DFT code, r²SCAN+rVV10 single point with density of states (7 atoms, 96 k-points, 768-point k-mesh for the density of states, spin-polarised): 18 s on 16 vCPUs (AMD EPYC).", "Our DFT code, r²SCAN+rVV10+SOC single point with density of states (7 atoms, 96 k-points, 768-point k-mesh for the density of states): 98 s on 16 vCPUs (AMD EPYC).", "Together these used 2.4 vCPU-hours and 10 s of an H100."]}}